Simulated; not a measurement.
{"series": "A molecule breaks one of a surface atom's bonds (the etchant: HF; the surface: α-quartz SiO₂(0001) with 9.7 geminal silanols per nm²; the site: 1; the bond: to *O (a back bond); the atom's end groups: F₂; the atom's bonds to the solid: 2)", "what_changes": "the proton's relay", "about": "These values are gathered from the members' own records, and the series may have further members that aren't given here. A pair of members is compared in the methods that have both. The methods disagree on it if two put it in opposite orders, each by more than any stated margin, and it's otherwise too close to tell if one is within that margin. Signs are counted likewise. A percentage is null where the mean size is within the margin. Agreement between methods doesn't show that they're right.", "quantities": [{"quantity": "the barrier from the lowest earlier minimum on the surface to the saddle, in eV", "methods_and_checks": ["Plane-wave PAW DFT on slabs in the DFT code, with no zero-point terms. A learned potential proposed the structures, r²SCAN+rVV10 converged them, and any other method is a single point on those. Where 17 saddles from the same search were set against experiments, mostly for small molecules on silicon and metals, r²SCAN+rVV10's energy from the gas was off by 0.38 eV on average (70% of their mean size), and too low in 16. Against seven measured activation energies of eliminations from silanes, halodisilanes and germanes in the gas, r²SCAN+rVV10 with zero-point terms was off by 0.18 eV on average (8%), and missed our mark on the changes between like reactions (0.28 eV off, or about 100% of their mean size). On those molecules ωB97M-V (7%) and CCSD(T) (5%) met our marks. The highest step of one atom's removal didn't predict the measured activation energies of eight whole etches of Si and SiO₂, and missed our mark. Three of those, all by halogens or their atoms, had a stage for which no path to a stable product was found, and the other five were off by 0.8 eV on average (about 80%). RPBE has no dispersion term, so can put a state that dispersion binds, as it does a large adsorbed molecule, far too high. The methods' agreement is therefore also counted without it. A value “on a cluster” is a hybrid's on the slab, corrected to the named method on a cluster that is cut from it, and so isn't independent of that hybrid's."], "members": [{"member": "HF", "note": "A proton is held on the way by the surface's own O, so the surface helps this path as a base or a relay would. ", "r²SCAN+rVV10": 0.79, "CCSD(T) on a cluster": 1.05, "HSE06-D3(BJ)": 1.02, "rev-vdW-DF2": 0.92, "RPBE": 1.43, "ωB97M-V": 0.88}, {"member": "H₂O", "note": "A proton is held on the way by the surface's own O, so the surface helps this path as a base or a relay would. ", "r²SCAN+rVV10": 0.91, "CCSD(T) on a cluster": 1.12, "HSE06-D3(BJ)": 1.06, "rev-vdW-DF2": 1.01, "RPBE": 1.35, "ωB97M-V": 1.03}, {"member": "NH₃", "note": "Only a later part of the step has a saddle."}, {"member": "a group of the surface", "note": "Only a later part of the step has a saddle."}, {"member": "none", "note": "Its own record lists a doubt.", "r²SCAN+rVV10": 1.48, "CCSD(T) on a cluster": 1.69, "HSE06-D3(BJ)": 1.58, "rev-vdW-DF2": 1.45, "RPBE": 1.62, "ωB97M-V": 1.58}], "agreement": {"margin": 0.03, "all methods but CCSD(T) on a cluster and RPBE": {"on_each_member's_sign": {"agree": 3, "disagree": 0}, "on_each_pair's_order": {"agree": 3, "disagree": 0}}, "all methods": {"on_each_member's_sign": {"agree": 3, "disagree": 0}, "on_each_pair's_order": {"agree": 2, "disagree": 1}}, "HSE06-D3(BJ) against r²SCAN+rVV10": {"on_each_member's_sign": {"agree": 3, "disagree": 0}, "on_each_pair's_order": {"agree": 3, "disagree": 0}, "mean_difference": 0.16, "mean_absolute_difference_as_percent_of_the_mean_size": 15.1, "mean_absolute_difference_in_changes_between_members_as_percent_of_their_mean_size": 18.8}, "rev-vdW-DF2 against r²SCAN+rVV10": {"on_each_member's_sign": {"agree": 3, "disagree": 0}, "on_each_pair's_order": {"agree": 3, "disagree": 0}, "mean_difference": 0.0667, "mean_absolute_difference_as_percent_of_the_mean_size": 8.2, "mean_absolute_difference_in_changes_between_members_as_percent_of_their_mean_size": 23.2}, "ωB97M-V against r²SCAN+rVV10": {"on_each_member's_sign": {"agree": 3, "disagree": 0}, "on_each_pair's_order": {"agree": 3, "disagree": 0}, "mean_difference": 0.103, "mean_absolute_difference_as_percent_of_the_mean_size": 9.7, "mean_absolute_difference_in_changes_between_members_as_percent_of_their_mean_size": 4.3}, "CCSD(T) on a cluster against r²SCAN+rVV10": {"on_each_member's_sign": {"agree": 3, "disagree": 0}, "on_each_pair's_order": {"agree": 3, "disagree": 0}, "mean_difference": 0.227, "mean_absolute_difference_as_percent_of_the_mean_size": 21.4, "mean_absolute_difference_in_changes_between_members_as_percent_of_their_mean_size": 7.2}, "RPBE against r²SCAN+rVV10": {"on_each_member's_sign": {"agree": 3, "disagree": 0}, "on_each_pair's_order": {"agree": 2, "disagree": 1}, "mean_difference": 0.407, "mean_absolute_difference_as_percent_of_the_mean_size": 38.4, "mean_absolute_difference_in_changes_between_members_as_percent_of_their_mean_size": 72.5}}}, {"quantity": "the largest rise on the whole way from the reactants to the products, any desorption included, in eV", "methods_and_checks": ["Plane-wave PAW DFT on slabs in the DFT code, with no zero-point terms. A learned potential proposed the structures, r²SCAN+rVV10 converged them, and any other method is a single point on those. Where 17 saddles from the same search were set against experiments, mostly for small molecules on silicon and metals, r²SCAN+rVV10's energy from the gas was off by 0.38 eV on average (70% of their mean size), and too low in 16. Against seven measured activation energies of eliminations from silanes, halodisilanes and germanes in the gas, r²SCAN+rVV10 with zero-point terms was off by 0.18 eV on average (8%), and missed our mark on the changes between like reactions (0.28 eV off, or about 100% of their mean size). On those molecules ωB97M-V (7%) and CCSD(T) (5%) met our marks. The highest step of one atom's removal didn't predict the measured activation energies of eight whole etches of Si and SiO₂, and missed our mark. Three of those, all by halogens or their atoms, had a stage for which no path to a stable product was found, and the other five were off by 0.8 eV on average (about 80%). RPBE has no dispersion term, so can put a state that dispersion binds, as it does a large adsorbed molecule, far too high. The methods' agreement is therefore also counted without it. A value “on a cluster” is a hybrid's on the slab, corrected to the named method on a cluster that is cut from it, and so isn't independent of that hybrid's."], "members": [{"member": "HF", "note": "A proton is held on the way by the surface's own O, so the surface helps this path as a base or a relay would. ", "r²SCAN+rVV10": 0.79, "CCSD(T) on a cluster": 1.05, "HSE06-D3(BJ)": 1.02, "rev-vdW-DF2": 0.92, "RPBE": 1.43, "ωB97M-V": 0.88}, {"member": "H₂O", "note": "A proton is held on the way by the surface's own O, so the surface helps this path as a base or a relay would. ", "r²SCAN+rVV10": 0.91, "CCSD(T) on a cluster": 1.12, "HSE06-D3(BJ)": 1.06, "rev-vdW-DF2": 1.01, "RPBE": 1.35, "ωB97M-V": 1.03}, {"member": "NH₃", "note": "Only a later part of the step has a saddle."}, {"member": "a group of the surface", "note": "Only a later part of the step has a saddle."}, {"member": "none", "note": "Its own record lists a doubt.", "r²SCAN+rVV10": 1.48, "CCSD(T) on a cluster": 1.69, "HSE06-D3(BJ)": 1.58, "rev-vdW-DF2": 1.45, "RPBE": 1.62, "ωB97M-V": 1.58}], "agreement": {"margin": 0.03, "all methods but CCSD(T) on a cluster and RPBE": {"on_each_member's_sign": {"agree": 3, "disagree": 0}, "on_each_pair's_order": {"agree": 3, "disagree": 0}}, "all methods": {"on_each_member's_sign": {"agree": 3, "disagree": 0}, "on_each_pair's_order": {"agree": 2, "disagree": 1}}, "HSE06-D3(BJ) against r²SCAN+rVV10": {"on_each_member's_sign": {"agree": 3, "disagree": 0}, "on_each_pair's_order": {"agree": 3, "disagree": 0}, "mean_difference": 0.16, "mean_absolute_difference_as_percent_of_the_mean_size": 15.1, "mean_absolute_difference_in_changes_between_members_as_percent_of_their_mean_size": 18.8}, "rev-vdW-DF2 against r²SCAN+rVV10": {"on_each_member's_sign": {"agree": 3, "disagree": 0}, "on_each_pair's_order": {"agree": 3, "disagree": 0}, "mean_difference": 0.0667, "mean_absolute_difference_as_percent_of_the_mean_size": 8.2, "mean_absolute_difference_in_changes_between_members_as_percent_of_their_mean_size": 23.2}, "ωB97M-V against r²SCAN+rVV10": {"on_each_member's_sign": {"agree": 3, "disagree": 0}, "on_each_pair's_order": {"agree": 3, "disagree": 0}, "mean_difference": 0.103, "mean_absolute_difference_as_percent_of_the_mean_size": 9.7, "mean_absolute_difference_in_changes_between_members_as_percent_of_their_mean_size": 4.3}, "CCSD(T) on a cluster against r²SCAN+rVV10": {"on_each_member's_sign": {"agree": 3, "disagree": 0}, "on_each_pair's_order": {"agree": 3, "disagree": 0}, "mean_difference": 0.227, "mean_absolute_difference_as_percent_of_the_mean_size": 21.4, "mean_absolute_difference_in_changes_between_members_as_percent_of_their_mean_size": 7.2}, "RPBE against r²SCAN+rVV10": {"on_each_member's_sign": {"agree": 3, "disagree": 0}, "on_each_pair's_order": {"agree": 2, "disagree": 1}, "mean_difference": 0.407, "mean_absolute_difference_as_percent_of_the_mean_size": 38.4, "mean_absolute_difference_in_changes_between_members_as_percent_of_their_mean_size": 72.5}}}, {"quantity": "the saddle's energy from the gas, in eV", "methods_and_checks": ["Plane-wave PAW DFT on slabs in the DFT code, with no zero-point terms. A learned potential proposed the structures, r²SCAN+rVV10 converged them, and any other method is a single point on those. Where 17 saddles from the same search were set against experiments, mostly for small molecules on silicon and metals, r²SCAN+rVV10's energy from the gas was off by 0.38 eV on average (70% of their mean size), and too low in 16. Against seven measured activation energies of eliminations from silanes, halodisilanes and germanes in the gas, r²SCAN+rVV10 with zero-point terms was off by 0.18 eV on average (8%), and missed our mark on the changes between like reactions (0.28 eV off, or about 100% of their mean size). On those molecules ωB97M-V (7%) and CCSD(T) (5%) met our marks. The highest step of one atom's removal didn't predict the measured activation energies of eight whole etches of Si and SiO₂, and missed our mark. Three of those, all by halogens or their atoms, had a stage for which no path to a stable product was found, and the other five were off by 0.8 eV on average (about 80%). RPBE has no dispersion term, so can put a state that dispersion binds, as it does a large adsorbed molecule, far too high. The methods' agreement is therefore also counted without it. A value “on a cluster” is a hybrid's on the slab, corrected to the named method on a cluster that is cut from it, and so isn't independent of that hybrid's."], "members": [{"member": "HF", "note": "A proton is held on the way by the surface's own O, so the surface helps this path as a base or a relay would. ", "r²SCAN+rVV10": -0.41, "CCSD(T) on a cluster": 0.06, "HSE06-D3(BJ)": -0.08, "rev-vdW-DF2": -0.19, "RPBE": 0.75, "ωB97M-V": -0.15}, {"member": "H₂O", "note": "A proton is held on the way by the surface's own O, so the surface helps this path as a base or a relay would. ", "r²SCAN+rVV10": -0.45, "CCSD(T) on a cluster": -0.04, "HSE06-D3(BJ)": -0.24, "rev-vdW-DF2": -0.29, "RPBE": 0.49, "ωB97M-V": -0.18}, {"member": "NH₃", "note": "Only a later part of the step has a saddle."}, {"member": "a group of the surface", "note": "Only a later part of the step has a saddle."}, {"member": "none", "note": "Its own record lists a doubt.", "r²SCAN+rVV10": 0.78, "CCSD(T) on a cluster": 1.06, "HSE06-D3(BJ)": 0.95, "rev-vdW-DF2": 0.84, "RPBE": 1.26, "ωB97M-V": 0.94}], "agreement": {"margin": 0.03, "all methods but CCSD(T) on a cluster and RPBE": {"on_each_member's_sign": {"agree": 3, "disagree": 0}, "on_each_pair's_order": {"agree": 2, "disagree": 0, "too_close_to_tell": 1}}, "all methods": {"on_each_member's_sign": {"agree": 1, "disagree": 2}, "on_each_pair's_order": {"agree": 2, "disagree": 0, "too_close_to_tell": 1}}, "HSE06-D3(BJ) against r²SCAN+rVV10": {"on_each_member's_sign": {"agree": 3, "disagree": 0}, "on_each_pair's_order": {"agree": 3, "disagree": 0}, "mean_difference": 0.237, "mean_absolute_difference_as_percent_of_the_mean_size": 43.3, "mean_absolute_difference_in_changes_between_members_as_percent_of_their_mean_size": 13.0}, "rev-vdW-DF2 against r²SCAN+rVV10": {"on_each_member's_sign": {"agree": 3, "disagree": 0}, "on_each_pair's_order": {"agree": 3, "disagree": 0}, "mean_difference": 0.147, "mean_absolute_difference_as_percent_of_the_mean_size": 26.8, "mean_absolute_difference_in_changes_between_members_as_percent_of_their_mean_size": 13.0}, "ωB97M-V against r²SCAN+rVV10": {"on_each_member's_sign": {"agree": 3, "disagree": 0}, "on_each_pair's_order": {"agree": 2, "disagree": 0, "too_close_to_tell": 1}, "mean_difference": 0.23, "mean_absolute_difference_as_percent_of_the_mean_size": 42.1, "mean_absolute_difference_in_changes_between_members_as_percent_of_their_mean_size": 8.9}, "CCSD(T) on a cluster against r²SCAN+rVV10": {"on_each_member's_sign": {"agree": 2, "disagree": 1}, "on_each_pair's_order": {"agree": 3, "disagree": 0}, "mean_difference": 0.387, "mean_absolute_difference_as_percent_of_the_mean_size": 70.7, "mean_absolute_difference_in_changes_between_members_as_percent_of_their_mean_size": 15.4}, "RPBE against r²SCAN+rVV10": {"on_each_member's_sign": {"agree": 1, "disagree": 2}, "on_each_pair's_order": {"agree": 3, "disagree": 0}, "mean_difference": 0.86, "mean_absolute_difference_as_percent_of_the_mean_size": 157.3, "mean_absolute_difference_in_changes_between_members_as_percent_of_their_mean_size": 55.3}}}, {"quantity": "the adsorption energy, in eV", "methods_and_checks": ["Plane-wave PAW DFT on slabs in the DFT code, with no zero-point terms. A learned potential proposed the structures, r²SCAN+rVV10 converged them, and any other method is a single point on those. Where 17 saddles from the same search were set against experiments, mostly for small molecules on silicon and metals, r²SCAN+rVV10's energy from the gas was off by 0.38 eV on average (70% of their mean size), and too low in 16. Against seven measured activation energies of eliminations from silanes, halodisilanes and germanes in the gas, r²SCAN+rVV10 with zero-point terms was off by 0.18 eV on average (8%), and missed our mark on the changes between like reactions (0.28 eV off, or about 100% of their mean size). On those molecules ωB97M-V (7%) and CCSD(T) (5%) met our marks. The highest step of one atom's removal didn't predict the measured activation energies of eight whole etches of Si and SiO₂, and missed our mark. Three of those, all by halogens or their atoms, had a stage for which no path to a stable product was found, and the other five were off by 0.8 eV on average (about 80%). RPBE has no dispersion term, so can put a state that dispersion binds, as it does a large adsorbed molecule, far too high. The methods' agreement is therefore also counted without it. A value “on a cluster” is a hybrid's on the slab, corrected to the named method on a cluster that is cut from it, and so isn't independent of that hybrid's."], "members": [{"member": "HF", "r²SCAN+rVV10": -1.21, "CCSD(T) on a cluster": -0.99, "HSE06-D3(BJ)": -1.1, "rev-vdW-DF2": -1.12, "RPBE": -0.68, "ωB97M-V": -1.03}, {"member": "H₂O", "r²SCAN+rVV10": -1.36, "CCSD(T) on a cluster": -1.16, "HSE06-D3(BJ)": -1.3, "rev-vdW-DF2": -1.3, "RPBE": -0.86, "ωB97M-V": -1.2}, {"member": "NH₃", "note": "Its own record lists a doubt. Its path starts with one bond already parted, for which no saddle was located.", "r²SCAN+rVV10": -1.56, "CCSD(T) on a cluster": -1.28, "HSE06-D3(BJ)": -1.49, "rev-vdW-DF2": -1.53, "RPBE": -1.03, "ωB97M-V": -1.34}, {"member": "a group of the surface", "note": "Its own record lists a doubt. Its path starts with one bond already parted, for which no saddle was located.", "r²SCAN+rVV10": -0.7, "CCSD(T) on a cluster": -0.63, "HSE06-D3(BJ)": -0.62, "rev-vdW-DF2": -0.62, "RPBE": -0.36, "ωB97M-V": -0.64}, {"member": "none", "note": "Its own record lists a doubt.", "r²SCAN+rVV10": -0.7, "CCSD(T) on a cluster": -0.63, "HSE06-D3(BJ)": -0.62, "rev-vdW-DF2": -0.62, "RPBE": -0.36, "ωB97M-V": -0.64}], "agreement": {"margin": 0.03, "all methods but CCSD(T) on a cluster and RPBE": {"on_each_member's_sign": {"agree": 5, "disagree": 0}, "on_each_pair's_order": {"agree": 9, "disagree": 0, "too_close_to_tell": 1}}, "all methods": {"on_each_member's_sign": {"agree": 5, "disagree": 0}, "on_each_pair's_order": {"agree": 9, "disagree": 0, "too_close_to_tell": 1}}, "HSE06-D3(BJ) against r²SCAN+rVV10": {"on_each_member's_sign": {"agree": 5, "disagree": 0}, "on_each_pair's_order": {"agree": 9, "disagree": 0, "too_close_to_tell": 1}, "mean_difference": 0.08, "mean_absolute_difference_as_percent_of_the_mean_size": 7.2, "mean_absolute_difference_in_changes_between_members_as_percent_of_their_mean_size": 4.6}, "rev-vdW-DF2 against r²SCAN+rVV10": {"on_each_member's_sign": {"agree": 5, "disagree": 0}, "on_each_pair's_order": {"agree": 9, "disagree": 0, "too_close_to_tell": 1}, "mean_difference": 0.068, "mean_absolute_difference_as_percent_of_the_mean_size": 6.1, "mean_absolute_difference_in_changes_between_members_as_percent_of_their_mean_size": 5.9}, "ωB97M-V against r²SCAN+rVV10": {"on_each_member's_sign": {"agree": 5, "disagree": 0}, "on_each_pair's_order": {"agree": 9, "disagree": 0, "too_close_to_tell": 1}, "mean_difference": 0.136, "mean_absolute_difference_as_percent_of_the_mean_size": 12.3, "mean_absolute_difference_in_changes_between_members_as_percent_of_their_mean_size": 18.5}, "CCSD(T) on a cluster against r²SCAN+rVV10": {"on_each_member's_sign": {"agree": 5, "disagree": 0}, "on_each_pair's_order": {"agree": 9, "disagree": 0, "too_close_to_tell": 1}, "mean_difference": 0.168, "mean_absolute_difference_as_percent_of_the_mean_size": 15.2, "mean_absolute_difference_in_changes_between_members_as_percent_of_their_mean_size": 23.9}, "RPBE against r²SCAN+rVV10": {"on_each_member's_sign": {"agree": 5, "disagree": 0}, "on_each_pair's_order": {"agree": 9, "disagree": 0, "too_close_to_tell": 1}, "mean_difference": 0.448, "mean_absolute_difference_as_percent_of_the_mean_size": 40.5, "mean_absolute_difference_in_changes_between_members_as_percent_of_their_mean_size": 23.9}}}, {"quantity": "the reaction energy, in eV", "methods_and_checks": ["Plane-wave PAW DFT on slabs in the DFT code, with no zero-point terms. A learned potential proposed the structures, r²SCAN+rVV10 converged them, and any other method is a single point on those. Where 17 saddles from the same search were set against experiments, mostly for small molecules on silicon and metals, r²SCAN+rVV10's energy from the gas was off by 0.38 eV on average (70% of their mean size), and too low in 16. Against seven measured activation energies of eliminations from silanes, halodisilanes and germanes in the gas, r²SCAN+rVV10 with zero-point terms was off by 0.18 eV on average (8%), and missed our mark on the changes between like reactions (0.28 eV off, or about 100% of their mean size). On those molecules ωB97M-V (7%) and CCSD(T) (5%) met our marks. The highest step of one atom's removal didn't predict the measured activation energies of eight whole etches of Si and SiO₂, and missed our mark. Three of those, all by halogens or their atoms, had a stage for which no path to a stable product was found, and the other five were off by 0.8 eV on average (about 80%). RPBE has no dispersion term, so can put a state that dispersion binds, as it does a large adsorbed molecule, far too high. The methods' agreement is therefore also counted without it. A value “on a cluster” is a hybrid's on the slab, corrected to the named method on a cluster that is cut from it, and so isn't independent of that hybrid's. A relay comes back unchanged, so it can't change this energy. Any differences here only show which forms of the surface and the product each case's search found."], "members": [{"member": "HF", "r²SCAN+rVV10": -0.45, "CCSD(T) on a cluster": -0.31, "HSE06-D3(BJ)": -0.27, "rev-vdW-DF2": -0.29, "RPBE": 0.08, "ωB97M-V": -0.37}, {"member": "H₂O", "r²SCAN+rVV10": -0.45, "CCSD(T) on a cluster": -0.3, "HSE06-D3(BJ)": -0.27, "rev-vdW-DF2": -0.3, "RPBE": 0.1, "ωB97M-V": -0.37}, {"member": "NH₃", "note": "Its own record lists a doubt. It's to the lowest product found, which is at another bond or site than the path. The path's own is -0.09 eV in r²SCAN+rVV10.", "r²SCAN+rVV10": -0.45, "CCSD(T) on a cluster": -0.3, "HSE06-D3(BJ)": -0.27, "rev-vdW-DF2": -0.29, "RPBE": 0.11, "ωB97M-V": -0.37}, {"member": "a group of the surface", "note": "Its own record lists a doubt. It's to the lowest product found, which is at another bond or site than the path. The path's own is -0.07 eV in r²SCAN+rVV10.", "r²SCAN+rVV10": -0.45, "CCSD(T) on a cluster": -0.3, "HSE06-D3(BJ)": -0.27, "rev-vdW-DF2": -0.29, "RPBE": 0.1, "ωB97M-V": -0.37}, {"member": "none", "note": "Its own record lists a doubt. It's to the lowest product found, which is at another bond or site than the path. The path's own is -0.19 eV in r²SCAN+rVV10.", "r²SCAN+rVV10": -0.45, "CCSD(T) on a cluster": -0.3, "HSE06-D3(BJ)": -0.27, "rev-vdW-DF2": -0.29, "RPBE": 0.11, "ωB97M-V": -0.37}], "agreement": {"margin": 0.03, "all methods but CCSD(T) on a cluster and RPBE": {"on_each_member's_sign": {"agree": 5, "disagree": 0}, "on_each_pair's_order": {"agree": 0, "disagree": 0, "too_close_to_tell": 10}}, "all methods": {"on_each_member's_sign": {"agree": 0, "disagree": 5}, "on_each_pair's_order": {"agree": 0, "disagree": 0, "too_close_to_tell": 10}}, "HSE06-D3(BJ) against r²SCAN+rVV10": {"on_each_member's_sign": {"agree": 5, "disagree": 0}, "on_each_pair's_order": {"agree": 0, "disagree": 0, "too_close_to_tell": 10}, "mean_difference": 0.18, "mean_absolute_difference_as_percent_of_the_mean_size": 40.0, "mean_absolute_difference_in_changes_between_members_as_percent_of_their_mean_size": null}, "rev-vdW-DF2 against r²SCAN+rVV10": {"on_each_member's_sign": {"agree": 5, "disagree": 0}, "on_each_pair's_order": {"agree": 0, "disagree": 0, "too_close_to_tell": 10}, "mean_difference": 0.158, "mean_absolute_difference_as_percent_of_the_mean_size": 35.1, "mean_absolute_difference_in_changes_between_members_as_percent_of_their_mean_size": null}, "ωB97M-V against r²SCAN+rVV10": {"on_each_member's_sign": {"agree": 5, "disagree": 0}, "on_each_pair's_order": {"agree": 0, "disagree": 0, "too_close_to_tell": 10}, "mean_difference": 0.08, "mean_absolute_difference_as_percent_of_the_mean_size": 17.8, "mean_absolute_difference_in_changes_between_members_as_percent_of_their_mean_size": null}, "CCSD(T) on a cluster against r²SCAN+rVV10": {"on_each_member's_sign": {"agree": 5, "disagree": 0}, "on_each_pair's_order": {"agree": 0, "disagree": 0, "too_close_to_tell": 10}, "mean_difference": 0.148, "mean_absolute_difference_as_percent_of_the_mean_size": 32.9, "mean_absolute_difference_in_changes_between_members_as_percent_of_their_mean_size": null}, "RPBE against r²SCAN+rVV10": {"on_each_member's_sign": {"agree": 0, "disagree": 5}, "on_each_pair's_order": {"agree": 0, "disagree": 0, "too_close_to_tell": 10}, "mean_difference": 0.55, "mean_absolute_difference_as_percent_of_the_mean_size": 122.2, "mean_absolute_difference_in_changes_between_members_as_percent_of_their_mean_size": null}}}]}